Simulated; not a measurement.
{"formula": "NiPt(NH3)4(C2O4)2·4H2O", "space_group": "I222", "property": "relaxed structure and formation energy", "method": {"name": "r²SCAN+U+rVV10 (U = 2.4 eV on Ni)", "program": "dft", "known_error": "On molecular and organic crystals with hydrogen in our tests, none with a Hubbard U, it put 14 formation energies 0.1 eV per atom below their measured enthalpies, and made volumes 5% too small, on average. Its competing phases and elements may have used any of our builds. Put on one zero, their energies agreed within 0.13 meV per atom in nine of ten, but about one magnetic run in fifty ended in another state."}, "notes": ["The values with spin–orbit coupling rest on a further run, with no atom moved and the spins started along c. All the others leave it out.", "The hull is built from a list of measured and predicted phases of these elements, in the same method. Most of those were relaxed by a learned potential and then loosely by DFT, which in a few left the potential's cell as it was.", "The energies of the metals with a U, and of O₂, F₂ and Cl₂, each have a shift that is fitted to measured formation enthalpies.", "The formation energy leaves out zero-point energy, which matters with so much hydrogen, and in our tests those of compounds rich in N–H bonds lay 0.06 to 0.19 eV per atom below their measured enthalpies.", "A label such as H1 counts that element's sites, in the structure's order.", "Our list of phases has no other structure of this formula, so none was compared.", "In our tests on oxides of divalent Mn or Ni, the gap in r²SCAN with a U was mostly too narrow, by up to 1.8 eV.", "With spin–orbit coupling a gap in r²SCAN+U+rVV10 is usually too narrow, so it needn't be nearer the real one than the gap without.", "r²SCAN+U+rVV10 can choose the wrong magnetic order, or give one to a crystal that really has none."], "caution": "Some of these results are doubtful; see the notes after them.", "values": {"formation_energy_eV_per_atom": -0.891, "energy_above_hull_meV_per_atom": 47, "band_gap_eV": 3.42, "gap_is_direct": false, "least_direct_gap_eV": 3.46, "density_g_per_cm3": 2.52, "volume_Å3_per_atom": 8.95, "magnetic_order": "ferromagnetic", "kind_of_order_is_decided_in_this_method": false, "net_moment_μB_per_formula_unit": 2.0, "formation_energy_with_spin_orbit_eV_per_atom": -0.89, "band_gap_with_spin_orbit_eV": 3.11, "dimensions_of_bonding": 0, "is_polar": false, "nearest_neighbours_Å": {"H–O": 0.98, "N–H": 1.02, "C–O": 1.24, "Ni–O": 2.0, "N–Pt": 2.05}, "neighbours": {"N": "3 H at 1.02 Å and 1 Pt at 2.05 Å", "H1 and H2": "1 O at 0.98 Å, facing 1 O at 1.68 to 1.72 Å (O–H···O 174 to 178°)", "H3, H4 and H5": "1 N at 1.02 Å, facing 1 O at 2.01 to 2.07 Å (N–H···O 145 to 167°)", "Ni": "6 O (2 at 2.00 and 4 at 2.05 Å) [NiO₆ octahedron, angles 82 to 98°]", "Pt": "4 N at 2.05 Å [PtN₄ square]", "C": "2 O at 1.24 and 1.27 Å (127° apart) and 1 C at 1.56 Å", "O1": "2 H at 0.98 Å (112° apart) and 1 Ni at 2.00 Å", "O2": "2 H at 0.98 Å (106° apart)", "O3": "1 C at 1.27 Å and 1 Ni at 2.05 Å (C–O–Ni 113°)", "O4": "1 C at 1.24 Å"}, "lowest_mixture_of_other_formulas": [{"formula": "(NH4)4(CO3)(HCO3)2·H2O", "space_group": "Fmm2", "share_of_atoms": 0.441, "formation_energy_eV_per_atom": -0.93, "structure_is_from": "the Materials Project"}, {"formula": "(NH4)2CO3·H2O", "space_group": "Pnma", "share_of_atoms": 0.405, "formation_energy_eV_per_atom": -0.868, "structure_is_from": "OQMD"}, {"formula": "NiCO3", "space_group": "R-3c", "share_of_atoms": 0.119, "formation_energy_eV_per_atom": -1.495, "structure_is_from": "the Materials Project"}, {"formula": "Pt", "share_of_atoms": 0.024}, {"formula": "C", "share_of_atoms": 0.012}], "energy_above_that_mixture_meV_per_atom": 47}, "structure": {"cell": {"a": 7.075, "b": 7.098, "c": 14.968}, "sites": [["N", "8k", 0.2081, 0.0018, 0.5954], ["H", "8k", 0.0038, 0.3898, 0.6881], ["H", "8k", 0.14, 0.4988, 0.4456], ["H", "8k", 0.1502, 0.0127, 0.6578], ["H", "8k", 0.2019, 0.3861, 0.0887], ["H", "8k", 0.2099, 0.3829, 0.9055], ["Ni", "2a", 0, 0, 0], ["Pt", "2c", 0, 0, 0.5], ["C", "8k", 0.0041, 0.1098, 0.8206], ["O", "4e", 0.283, 0, 0], ["O", "4j", 0, 0.5, 0.3516], ["O", "8k", 0.0025, 0.1896, 0.8965], ["O", "8k", 0.0121, 0.1883, 0.7468]], "relaxed_in": "r²SCAN+U+rVV10 (U = 2.4 eV on Ni)", "before_relaxation": {"source": "a calculated one from the Open Quantum Materials Database", "space_group": "I222", "cell": {"a": 6.894, "b": 6.922, "c": 14.935}, "sites": [["N", "8k", 0.212, 0.0033, 0.5966], ["H", "8k", 0.0011, 0.3852, 0.687], ["H", "8k", 0.1364, 0.5, 0.4443], ["H", "8k", 0.1504, 0.0234, 0.6588], ["H", "8k", 0.1899, 0.3854, 0.0884], ["H", "8k", 0.2076, 0.3776, 0.9012], ["Ni", "2a", 0, 0, 0], ["Pt", "2c", 0, 0, 0.5], ["C", "8k", 0.0021, 0.1118, 0.8197], ["O", "4e", 0.2845, 0, 0], ["O", "4j", 0, 0.5, 0.3536], ["O", "8k", 0.0023, 0.1946, 0.8962], ["O", "8k", 0.0059, 0.1925, 0.7448]]}}, "notes_on_the_results": {"notes": ["DFT reaches this structure both by itself and after a learned potential has taken the relaxation's first steps. No distortion of lower symmetry was looked for, except any that an order of spins or orbitals brings, so the crystal may be unstable against one.", "Another state ties with parallel spins, which are shown by convention.", "The strongest bonds, judged by their lengths, form separate NiH₄C₄O₁₀, PtN₄H₁₂ and H₂O groups, and the shortest contact between those is H–O at 1.68 Å. Between atoms other than H it is O–O at 2.66 Å.", "The formation energy is relative to N₂ molecules, H₂ molecules, Ni's fitted energy, fcc Pt, graphite and O₂'s fitted energy.", "The magnetic order is undecided, since the lowest states are too close to rank with confidence. The spins lie 7.1 Å or more apart and hardly couple, so they would be paramagnetic at all but the lowest temperatures.", "Occupations of the d shells' natural orbitals, out of 1 for each spin, with U = 2.4 eV on Ni: Ni, majority 1.00 × 5 and minority 1.00 × 2, 0.99, 0.14, 0.13.", "The band gap runs from the top of the valence bands at the zone-boundary point k = (0.5, 0.5, 0) in the minority spin to the bottom of the conduction bands at a point near k = (0.55, 0, 0) in the other. The least direct gap within one spin lies at the zone-boundary point k = (0.5, 0.5, 0). Here k is in the reciprocal axes of the conventional cell."]}, "run_times": {"relaxation_and_ground_state": ["The learned potential PET-OMat, first guess at the structure, which DFT may not use (42 atoms): 17 s on 4 vCPUs (AMD EPYC).", "r²SCAN+U+rVV10 single point, 9 runs (spin-polarised): from 12 s (42 atoms, 32 k-points) to 82 s (84 atoms, 16 k-points, light settings) on 16 vCPUs (Intel Xeon), summing to 4.8 min.", "r²SCAN+U+rVV10 single point (42 atoms, 32 k-points, light settings): 27 s on 4 vCPUs (Intel Xeon).", "r²SCAN+U+rVV10 relaxation, 6 runs (spin-polarised): from 22 s (42 atoms, 16 k-points, 6 steps) to 2.1 min (84 atoms, 64 k-points, 2 steps) on 16 vCPUs (Intel Xeon), summing to 5.2 min.", "r²SCAN+U+rVV10 single point with band energies, 3 runs (42 atoms, spin-polarised): from 15 s (16 k-points, bands at 11 k-points) to 59 s (128 k-points, bands at 12 k-points) on 16 vCPUs (Intel Xeon), summing to 2.1 min.", "r²SCAN+U+rVV10+SOC single point with band energies, 2 runs (42 atoms, 16 k-points): 40 s (bands at 11 k-points) and 1.9 min (with a search for the band edges over many further k-points) on 16 vCPUs (Intel Xeon).", "Together these used 3.9 vCPU-hours."]}}